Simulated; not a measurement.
{"material": "amorphous Si₃N₄", "defect": "Zn in place of Si", "method": "These results are calculated by density functional theory, in the hybrid HSE06 unless a key names another functional. The film is modelled by 6 periodic cells, with no surface, which were chosen from 32 for a low energy, a wide gap and few dangling bonds. First learned NEP potentials quenched them from the melt at about 20 K/ps and a chosen density, with springs against gas molecules, and the learned PET-MAD-S 1.6 annealed those. r²SCAN then aged each by keeping whichever of over 100 local disturbances lowered it, and r²SCAN+rVV10 relaxed it to zero stress. Plain r²SCAN then relaxed its atoms once more. Each site is a random Si atom of a cell. The film only relaxes about the defect, and isn't melted or annealed with it, so an impurity that was there during growth may be bonded otherwise. Our plane-wave PAW DFT code relaxed each charge at fixed volume and spin, first in r²SCAN (500 eV) from distorted starts and from the neighbouring charges' structures, and then in HSE06 (450 eV) from the best of those, at Γ. Spin–orbit coupling and zero-point motion are left out. Charged cells have Kumagai and Oba's correction, and vertical levels that of Gake et al., both in our own code, with the film's dielectric constants from perturbation theory in r²SCAN, at Γ in one to three of its cells.", "known_error": "In our tests, mostly on vacancies, H and main-group guests in oxides and nitrides, a site's thermodynamic level in HSE06 moved by 0.05 eV in VASP at the same structures (root mean square), by 0.2 in a cell four times as large, and by 0.2 with 60% more starts, which moved a mean of six sites by 0.1. Most hardly moved, and a few by 1 eV or more. Those starts moved HSE06's vertical levels by 0.4 eV, and formation energies in both HSE06 and r²SCAN by 0.2, apart from two sites in Si₃N₄. Where we compared them, HSE06's gaps of such cells lay from about 1.5 eV under measured ones (SiO₂ and AlN) to about 1 over (Nb₂O₅), so whether a level near an edge is in a real film's gap isn't settled.", "check_against_measurements": "We found no measured level of an identified defect in an amorphous nitride. In HSE06, eleven vertical levels in amorphous oxides were 0.9 eV from measured absorption, photoemission and detrapping energies (root mean square), which misses our bar of 0.6, though an absorption also has the attraction that these leave out. The error in a change was 1.2 eV, against 2.1 for predicting none. HSE06's thermodynamic levels in two silicate glasses failed against redox potentials in melts: under 80% of pairs were in order, and changes were worse than predicting none. A melt compensates each charge and these cells don't, and the errors follow the defect's charge, by about 1 eV for each unit.", "definitions": "A level is the Fermi level at which two relaxed charges are equal in energy, whatever barrier lies between them. A vertical level keeps the atoms of its first charge, and has no attraction between electron and hole. Each method's edges are its own highest filled and lowest empty levels of the same cell with nothing added. They can be tail states, and they and the film's own traps can lie on the miscoordinated atoms that a fast quench leaves. U is the level at which a charge gains an electron less that at which it loses one. It is given only at sites where every carrier is on or beside the defect, and the spin on the Zn changes in both steps with no bond between anions made or broken, so its mean needn't be the difference of the mean levels. A carrier counts as spread if under about half of it lies in a sphere of 15 atoms' volume. So small a cell can't hold a shallow, hydrogen-like state. A state with no unpaired electron is spin-restricted. Each method has its own state of each charge, which is the lowest that it found, except that one with a spread carrier has to be 0.7 eV lower to count, and one with a carrier trapped elsewhere 0.5 eV. Charges that weren't tried can be lower, as the film itself can trap further carriers. A bond is any contact within 0.45 Å of the covalent radii's sum that no third atom bridges at over 80°. Formation energies have the Fermi level at the method's own valence edge, and exchange atoms with hcp Zn and Si. They leave out what the glass itself gained, where undoing the defect shows a gain. If the Zn held all the change, its formal valence would be the charge plus 4. An atom's spin or share is that in its Voronoi cell.", "charges_tried": ["0", "−1", "−2"], "site": "3 of 6", "place_angstrom": [3.42, 4.32, 5.73], "bonds_of_the_Si_that_was_there_in_r2scan": "N at 1.70, N at 1.71, N at 1.72, N at 1.86 Å", "the_host_cells_atoms_by_number_of_bonds_in_r2scan": {"N": {"2": 2, "3": 58, "4": 4}, "Si": {"4": 46, "5": 2}}, "structure_before_relaxing_made_from_the_r2scan_host": {"lattice_angstrom": [[10.363, -0.041, -0.136], [-0.044, 10.863, -0.003], [-0.137, -0.004, 10.615]], "positions_angstrom": {"N1": [3.04, 2.51, 8.43], "N2": [-0.09, 9.05, 1.24], "N3": [1.96, 9.87, 6.26], "N4": [-0.07, 11.38, 4.75], "N5": [0.28, 3.41, 8.57], "N6": [6.81, 1.57, 6.49], "N7": [0.49, 6.35, 8.91], "N8": [5.92, 7.85, 3.99], "N9": [4.31, 0.57, 6.84], "N10": [3.05, 3.86, 4.14], "N11": [4.93, 1.54, 4.39], "N12": [10.06, 4.34, 0.41], "N13": [9.51, 6.53, 1.94], "N14": [2.11, 1.58, 4.83], "N15": [7.26, 5.48, 0.38], "N16": [8.99, 7.84, 4.51], "N17": [4.69, 0.67, 9.92], "N18": [4.78, 9.0, 10.05], "N19": [0.64, 0.8, 7.42], "N20": [9.69, 5.72, 6.24], "N21": [2.15, 7.24, 5.91], "N22": [6.83, 2.34, 9.8], "N23": [4.6, 6.34, 0.4], "N24": [0.63, 3.12, 2.92], "N25": [9.13, 1.8, 0.97], "N26": [2.05, 4.66, 6.71], "N27": [8.69, 7.51, 9.84], "N28": [7.23, 5.23, 6.66], "N29": [8.1, 3.93, 2.38], "N30": [4.66, 8.51, 6.81], "N31": [4.69, 3.41, 6.43], "N32": [3.4, 6.92, 8.5], "N33": [0.88, 5.75, 4.14], "N34": [4.54, 5.79, 5.53], "N35": [4.69, 3.61, 0.44], "N36": [1.81, 2.39, 0.62], "N37": [10.05, 8.76, 7.19], "N38": [7.55, 8.2, 1.79], "N39": [2.55, 10.18, 0.77], "N40": [6.65, 3.65, 4.76], "N41": [8.69, -0.62, 2.88], "N42": [6.31, 1.79, 1.8], "N43": [3.6, 1.41, 2.37], "N44": [8.1, 1.71, 3.92], "N45": [7.56, 7.81, 6.54], "N46": [8.73, 0.95, 8.56], "N47": [0.87, 8.62, 3.64], "N48": [9.04, 2.95, 6.47], "N49": [3.75, 7.38, 2.89], "N50": [0.96, 0.48, 2.42], "N51": [7.62, 5.99, 4.08], "N52": [3.59, 9.48, 4.52], "N53": [2.67, 10.45, 8.66], "N54": [5.63, 10.14, 2.57], "N55": [8.56, 5.0, 8.76], "N56": [6.17, 7.05, 8.76], "N57": [2.23, 7.42, 0.35], "N58": [7.39, 10.55, 0.2], "N59": [5.56, 5.2, 2.7], "N60": [2.22, 4.71, 9.71], "N61": [8.18, 10.38, 5.86], "N62": [0.71, 9.08, 9.41], "N63": [2.53, 4.99, 1.76], "N64": [6.62, 9.94, 8.14], "Si65": [9.86, 1.98, 7.73], "Si66": [3.51, 10.14, 10.1], "Si67": [7.54, 6.21, 9.46], "Si68": [3.42, 2.16, 3.93], "Si69": [7.61, 0.29, 7.33], "Si70": [-0.07, 7.1, 3.56], "Si71": [3.61, 1.02, 8.36], "Si72": [1.25, 0.56, 5.87], "Si73": [4.93, 6.43, 3.76], "Si74": [6.28, 8.32, 7.52], "Si75": [5.98, 10.22, 9.72], "Si76": [1.0, 5.84, 5.91], "Si77": [5.22, 0.94, 2.8], "Si78": [3.81, 9.92, 6.21], "Si79": [7.52, 7.58, 3.44], "Si80": [2.05, 8.69, 4.9], "Si81": [8.7, 0.21, 4.36], "Si82": [7.75, 2.52, 5.39], "Si83": [1.98, 3.71, 8.28], "Si84": [2.07, 6.41, 9.5], "Si85": [8.74, 4.54, 7.14], "Si86": [10.15, 4.77, 9.37], "Si87": [2.92, 3.82, 0.46], "Si88": [9.01, 7.86, 0.9], "Si89": [2.27, 0.89, 1.43], "Si90": [0.0, 9.91, 2.71], "Si91": [6.99, 4.6, 3.44], "Si92": [5.61, 5.08, 0.93], "Si93": [0.8, 1.6, 3.7], "Si94": [5.21, 1.77, 6.05], "Si95": [1.71, 4.5, 3.22], "Si96": [7.26, 9.9, 1.81], "Si97": [1.07, 9.98, 7.97], "Si98": [3.63, 7.11, 6.8], "Si99": [0.2, 2.86, 1.2], "Si100": [5.88, 4.57, 6.0], "Si101": [7.94, 2.22, 2.23], "Si102": [5.66, 2.2, 0.15], "Si103": [3.22, 6.58, 1.46], "Si104": [8.75, 5.05, 1.27], "Si105": [8.83, 8.81, 6.04], "Si106": [4.71, 7.31, 9.63], "Si107": [1.38, 8.93, 0.37], "Si108": [10.0, 7.84, 8.69], "Si109": [8.15, 6.4, 5.68], "Si110": [8.03, 1.26, 10.16], "Si111": [4.7, 8.87, 3.36], "Zn112": [3.42, 4.32, 5.73]}}, "gap_in_hse06_ev": 4.19, "gap_in_r2scan_ev": 3.3, "levels": [{"charges": "0/−1", "above_valence_edge_in_hse06_ev": 1.08, "below_conduction_edge_in_hse06_ev": 3.11, "above_valence_edge_in_r2scan_ev": 0.22, "notes_on_hse06": ["Here a carrier lies mainly on the film's atoms beyond the defect's first neighbours at charge −1, in a trap that the film has anyway or that the defect made."]}, {"charges": "−1/−2", "above_valence_edge_in_hse06_ev": 1.29, "below_conduction_edge_in_hse06_ev": 2.89, "above_valence_edge_in_r2scan_ev": 0.79, "notes_on_hse06": ["Here a carrier lies mainly on the film's atoms beyond the defect's first neighbours at charge −1, in a trap that the film has anyway or that the defect made."]}], "states_in_hse06": [{"charge": "0", "unpaired_electrons": 0, "carriers": "on or beside the defect", "lowest_of_the_charges_tried_at_fermi_levels": "below 1.08 eV", "formation_energy_in_r2scan_ev": 4.27, "bonds_of_the_added_Zn": "N at 1.84, N at 1.87, N at 2.04, N at 2.13 Å", "new_bonds_between_anions": ["N1–N31 at 1.54 Å"], "other_minima": [{"uncorrected_energy_over_this_in_hse06_ev": 0.55, "unpaired_electrons": 2, "carriers": "some trapped elsewhere in the film"}], "unpaired_electrons_tried_in_either_method": [0, 2], "starts": {"HSE06": 3, "r²SCAN": 15}, "largest_force_ev_per_angstrom": 0.014, "relaxed_positions_of_atoms_that_moved_over_0.15_angstrom": {"N1": [3.55, 2.81, 7.9], "N5": [0.4, 3.31, 8.65], "N10": [3.1, 3.8, 3.82], "N26": [1.87, 4.74, 6.79], "N31": [4.52, 3.18, 6.76], "N40": [6.46, 3.62, 4.91], "N53": [2.57, 10.77, 8.69], "Si71": [3.75, 1.1, 8.28], "Si83": [2.04, 3.81, 8.18], "Si100": [5.73, 4.58, 6.18], "Zn112": [3.23, 4.25, 5.6]}}, {"charge": "−1", "unpaired_electrons": 1, "carriers": "some trapped elsewhere in the film", "lowest_of_the_charges_tried_at_fermi_levels": "above 1.08 eV and below 1.29 eV", "formation_energy_in_r2scan_ev": 4.5, "correction_included_in_hse06_ev": 0.21, "bonds_of_the_added_Zn": "N at 1.88, N at 1.89, N at 1.96, N at 2.28 Å", "atoms_with_most_spin": [{"atom": "N1", "spin": 0.59, "from_the_added_atom_angstrom": 2.9, "bonds": "Si at 1.65, Si at 1.68 Å"}, {"atom": "N31", "spin": 0.29, "from_the_added_atom_angstrom": 2.0, "bonds": "Si at 1.72, Si at 1.73, Zn at 1.96 Å"}], "unpaired_electrons_tried_in_either_method": [1], "starts": {"HSE06": 3, "r²SCAN": 10}, "largest_force_ev_per_angstrom": 0.018, "relaxed_positions_of_atoms_that_moved_over_0.15_angstrom": {"N1": [3.03, 2.54, 8.22], "N10": [3.1, 3.83, 3.93], "N26": [1.83, 4.73, 6.85], "N31": [4.8, 3.29, 6.67], "Zn112": [3.25, 4.1, 5.79]}}, {"charge": "−2", "unpaired_electrons": 0, "lowest_of_the_charges_tried_at_fermi_levels": "above 1.29 eV", "formation_energy_in_r2scan_ev": 5.29, "correction_included_in_hse06_ev": 0.82, "bonds_of_the_added_Zn": "N at 1.88, N at 1.92, N at 1.92, N at 2.37 Å", "unpaired_electrons_tried_in_either_method": [0], "starts": {"HSE06": 2, "r²SCAN": 8}, "largest_force_ev_per_angstrom": 0.015, "relaxed_positions_of_atoms_that_moved_over_0.15_angstrom": {"N10": [3.09, 3.83, 3.97], "N26": [1.82, 4.7, 6.88], "N31": [4.87, 3.33, 6.65], "N34": [4.68, 5.9, 5.54], "Si98": [3.69, 7.0, 6.71], "Zn112": [3.26, 4.03, 5.88]}}]}